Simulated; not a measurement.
{"formula": "Na3LiCe2O6", "space_group": "C2/m", "property": "relaxed structure and formation energy", "method": {"name": "r²SCAN", "program": "dft", "known_error": "On oxides and halides in our tests, it missed measured formation enthalpies by 0.07 eV per atom and volumes by 1% on average. Its competing phases and elements may have used any of our builds. Put on one zero, their energies agreed within 0.13 meV per atom in nine of ten, but about one magnetic run in fifty ended in another state."}, "notes": ["A learned potential took the relaxation's first steps, and DFT finished it. No distortion of lower symmetry was looked for, except any that an order of spins or orbitals brings, so the crystal may be unstable against one.", "The hull is built from a list of measured and predicted phases of these elements, in the same method. Most of those were relaxed by a learned potential and then loosely by DFT, which in a few left the potential's cell as it was.", "A label such as Na1 counts that element's sites, in the structure's order.", "The formation energy is relative to bcc Na, bcc Li, fcc Ce and O₂ molecules.", "Our list of phases has no other structure of this formula, so none was compared.", "The gap in r²SCAN is typically 20 to 30% too narrow, by our tests."], "structure": {"cell": {"a": 5.924, "b": 10.239, "c": 5.782, "beta": 109.83}, "sites": [["Na", "2a", 0, 0, 0], ["Na", "4g", 0, 0.3456, 0], ["Li", "2d", 0, 0.5, 0.5], ["Ce", "4h", 0, 0.1674, 0.5], ["O", "4i", 0.222, 0, 0.7193], ["O", "8j", 0.2481, 0.3245, 0.7171]], "relaxed_in": "r²SCAN", "before_relaxation": {"source": "a calculated one from the Alexandria database", "space_group": "C2/m", "cell": {"a": 5.963, "b": 10.323, "c": 5.86, "beta": 109.7}, "sites": [["Na", "2a", 0, 0, 0], ["Na", "4g", 0, 0.345, 0], ["Li", "2d", 0, 0.5, 0.5], ["Ce", "4h", 0, 0.1672, 0.5], ["O", "4i", 0.2202, 0, 0.7173], ["O", "8j", 0.2486, 0.3237, 0.7147]]}}, "values": {"formation_energy_eV_per_atom": -2.677, "energy_above_hull_meV_per_atom": 40, "cohesive_energy_eV_per_atom": 5.16, "band_gap_eV": 2.6, "gap_is_direct": true, "least_direct_gap_eV": 2.6, "density_g_per_cm3": 4.55, "volume_Å3_per_atom": 13.75, "magnetic_order": "none", "dimensions_of_bonding": 3, "is_polar": false, "nearest_neighbours_Å": {"Ce–O": 2.25, "Li–O": 2.39, "Na–O": 2.41}, "neighbours": {"Na1": "6 O (2 at 2.41 and 4 at 2.54 Å) [NaO₆ octahedron, angles 84 to 96°]", "Na2": "6 O (2 at 2.46, 2 at 2.51 and 2 at 2.55 Å) [NaO₆ octahedron, angles 82 to 100°]", "Li": "6 O (4 at 2.39 and 2 at 2.40 Å) [LiO₆ octahedron, angles 82 to 98°]", "Ce": "6 O (4 at 2.25 and 2 at 2.27 Å) [CeO₆ octahedron, angles 82 to 95°]", "O1": "2 Ce at 2.27 Å, 1 Li at 2.40 Å and 3 Na (1 at 2.41 and 2 at 2.46 Å)", "O2": "2 Ce at 2.25 Å, 1 Li at 2.39 Å and 3 Na (1 at 2.51, 1 at 2.54 and 1 at 2.55 Å)"}, "shortest_distances_of_other_pairs_Å": {"Na–Na": 3.16, "Na–Li": 3.29, "Na–Ce": 3.36, "Li–Ce": 3.41, "Ce–Ce": 3.41}, "lowest_mixture_of_other_formulas": [{"formula": "Na2CeO3", "space_group": "C2/c", "share_of_atoms": 0.75, "formation_energy_eV_per_atom": -2.673, "structure_is_from": "the Materials Project"}, {"formula": "CeO2", "space_group": "Fm-3m", "share_of_atoms": 0.125, "formation_energy_eV_per_atom": -3.718, "structure_is_from": "the Materials Project"}, {"formula": "Li2O", "space_group": "Fm-3m", "share_of_atoms": 0.125, "formation_energy_eV_per_atom": -1.982, "structure_is_from": "the Materials Project"}], "energy_above_that_mixture_meV_per_atom": 40}, "notes_on_the_results": {"notes": ["Through its 6 O, each Na shares edges with 6 Na, 2 Li and 4 Ce, and corners with 2 Li and 4 Ce. Through its 6 O, Li shares edges with 6 Na and 6 Ce, and corners with 6 Na. Through its 6 O, Ce shares edges with 6 Na, 3 Li and 3 Ce, and corners with 6 Na.", "No moments survive from a start with parallel spins.", "The band gap is direct, at the zone-boundary point k = (0, 0, 0.5). Here k is in the reciprocal axes of the conventional cell."]}, "run_times": {"relaxation_and_ground_state": ["The learned potential PET-MAD, first guess at the structure, which DFT may not use (12 atoms): 9 s on 4 vCPUs (Intel Xeon).", "r²SCAN single point, 2 runs (12 atoms): 17 s (4×4×4 k-mesh, spin-polarised) and 19 s (294 k-points) on 4 vCPUs (Intel Xeon).", "r²SCAN relaxation (12 atoms, 4×4×4 k-mesh, 5 steps): 19 s on 4 vCPUs (Intel Xeon).", "r²SCAN single point with band energies, 2 runs (12 atoms, 4×4×4 k-mesh): 17 s (bands at 94 k-points) and 17 s (bands at 5 k-points) on 4 vCPUs (Intel Xeon).", "Together these used 6.5 vCPU-minutes."]}}